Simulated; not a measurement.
{"what": "the O 1s, Ta 4f and N 1s XPS lines at a defect", "defect": "interstitial O", "place": "3.2 Å inside the electrode from interface 1", "stack": "amorphous HfO₂ between TaN(001) electrodes with 4.8 more O per nm²", "series": ["XPS lines: Interstitial O, in a stack of amorphous HfO₂ between TaN(001) electrodes with 4.8 more O per nm², by its depth", "XPS lines: Interstitial O inside the electrode, for amorphous HfO₂ between electrodes, by the electrode"], "model": "The clean cell has 313 atoms and an area of 126 Å², with sides of 11.2 and 11.2 Å. It repeats the electrode and the oxide with no vacuum, so it's a shorted capacitor with two interfaces, whose outer planes of metal are 19.8 Å apart. The electrode is 5 atomic planes of stoichiometric rock-salt TaN(001). It has r²SCAN's lattice. The oxide has 6 O atoms beyond its formula for each interface. So thin a glass lies partly in layers along the electrodes. The learned potential PET-MAD melted the oxide and cooled it over 19 ps to its bulk's density, with springs that kept the electrode whole and the layers from mixing. r²SCAN took the lowest of 3 such stacks, tried 14 local disturbances on it (none of the last round lowered it by over 0.06 eV), and relaxed its atoms and period. It is one model, and a real interface has many structures. A barrier comes from a straight line through the oxide's inner potentials, extended towards the metal, though in a glass they can bend. ", "method": "XPS binding energies by ΔSCF in VASP 6.6.1, with plane waves to 420 eV and PAW potentials, in the meta-GGA r²SCAN, the meta-GGA LAK and the GGA PBEsol, each self-consistent. A binding energy is the total energy with one core electron taken from one atom, less the ground state's, with the atoms held. The valence electrons relax about the hole. The hole is spherical and has no spin, and the other core electrons are frozen, so there are no multiplets, spin–orbit splittings, satellites or widths. The structures were relaxed beforehand in our DFT code's r²SCAN. The runs have the one k-point (¼, ¼, 0), 0.2 eV of Gaussian smearing and no spin. The electron goes to the Fermi level, so the cell stays neutral. The hole's periodic images are removed by this study's own model of a Gaussian charge between grounded plates, with the oxide's calculated optical permittivity. The metal's electrons screen the hole, partly on its own atom, whose gain is counted in the bands within about 1 eV of the Fermi level. Holes are made only in the metal and within about 5.5 Å of it, since in so small a cell a further one and its images can pull the oxide's conduction band down to the Fermi level. The defect has the lowest form that a search found near its site, from starts that were built by rule or proposed by learned potentials. It's named as it was built, and its bonds show what it became. Only a few of the added and near atoms have a hole. Most near ones were picked for a bond to an added atom or for the largest change of their potential in our DFT code, so they aren't typical. The Fermi level sets its charge. Its own images are removed by that model too, with the static permittivity and a charge that is fitted to the far atoms' levels. The PAW files are Hf_sv_GW, N, O and Ta_sv_GW. Where mixing didn't settle, a run went on by direct minimisation, and any error from FEXCP is that first try's.", "known_errors": "Against measurements, this study's HSE06 values (r²SCAN's at metals) were off on average by 0.32 eV (28.4%) in 55 shifts of atoms at interfaces or defects (with the right sign in 50 of the 51 of 0.3 eV or more), 0.33 eV (12.1%) in 16 shifts between layers (with the right sign in 16 of the 16 of 0.3 eV or more) and 0.42 eV (42% of a typical shift of 1 eV) in 38 lines counted from another element's or from a metal's Fermi level. Our marks are 25% with nine right signs in ten for each of the first two groups, and 0.5 eV for the third. By those, the first misses. Without GeO₂'s values, whose miss led us to change Ge's PAW file, the first group was 0.29 eV (26.6%) off, and the first misses. 49 more measured values have no calculated one. A measured peak's assignment to a bonding is itself often inferred, and some were measured on another shell, as Ga's and Ge's 3d. Of the shifts in the first two groups, O's 12 were 0.50 eV (32.1%) off. As a test of the frozen core, HSE06's shifts between gas molecules were set against all-electron ΔSCF in PySCF: O 1s was, on average over 15 shifts, 0.02 eV (1%) off; Ta 4f was, in one shift, 0.02 eV (1%) too small; N 1s was, on average over 5 shifts, 0.07 eV (2%) off. The oxide's binding energies include this model's interface dipole, and are probably too high: against 18 measurements, such stacks' barriers for electrons in our DFT code's HSE06 were 0.8 eV off on average (25%) with oxidised interfaces and 1.3 eV (42%) with stoichiometric ones, mostly too low. In r²SCAN, in two stacks on Ru, a 4 × 4 mesh of k-points lowered the metal's line by 0.12 to 0.13 eV, which can be most of a metal atom's shift, and six of the oxide's by up to 0.06 eV (6% of a shift of 1 eV). In four stacks, twice the area moved eight of the oxide's lines by −0.07 to +0.12 eV. It raised most those whose hole draws part of an electron into the oxide, as happens where the barrier is low. ", "notes": ["With the defect, 8 bonds beyond the defect's own atoms have formed or broken, so the changes include a rearrangement of the stack."], "conventions": "A shift is positive where the binding energy is higher, and counts from a layer's mean line in the clean stack: O 1s from that of the amorphous HfO₂ and Ta 4f and N 1s from that of the electrode. A mean line is that of the layer's regular inner atoms, with their mean initial state and the mean screening of up to three of them. In the oxide they are those 3 to 5.5 Å from the metal, which screens them more than it would a thick film, and so unevenly that this zero is uncertain by a few tenths of an eV. A shift's initial-state part is that of the core's Kohn–Sham level in the ground state, and its final-state part is the rest, which comes from how the hole is screened. Each binding energy is calculated as a difference from the same line in a gas, and put on an absolute scale by the measured O 1s at 539.9 eV in H₂O (as given in Huang, J. Chem. Theory Comput., 20, 7990, 2024) and N 1s at 405.56 eV in NH₃ (as given in Huang, J. Chem. Theory Comput., 20, 7990, 2024). A shift uses no measured value. Bader charges are our DFT code's, in r²SCAN, without the hole. Atoms keep their numbers in the clean stack. A depth counts from the plane that divides two layers, which an interface's own atoms can lie on either side of. Added atoms follow the last. A change is an atom's binding energy with the defect, less its own in the clean stack. Places in Å count from the defect's centre, with z across the layers.", "mean_lines_of_the_clean_stack": [{"line": "Ta 4f", "layer": "electrode", "inner_atoms": 13, "of_which_a_hole_counts_in_the_mean": 1, "shift_eV": "the zero", "Ta 4f binding energy from the Fermi level, less that of gaseous TaF₅ from the vacuum, eV": {"r²SCAN": -11.86, "LAK": -11.78, "PBEsol": -11.39}, "standard_deviation_of_their_initial_state_shifts_in_PBEsol_eV": 0.17}, {"line": "N 1s", "layer": "electrode", "inner_atoms": 13, "of_which_a_hole_counts_in_the_mean": 1, "shift_eV": "the zero", "N 1s binding energy from the Fermi level, eV": {"r²SCAN": 398.02, "LAK": 397.97, "PBEsol": 398.3}, "standard_deviation_of_their_initial_state_shifts_in_PBEsol_eV": 0.13}, {"line": "O 1s", "layer": "amorphous HfO₂", "inner_atoms": 33, "of_which_a_hole_counts_in_the_mean": 3, "shift_eV": "the zero", "O 1s binding energy from the Fermi level, eV": {"r²SCAN": 531.04, "LAK": 531.08, "PBEsol": 531.12}, "standard_deviation_of_their_initial_state_shifts_in_PBEsol_eV": 0.27, "part of the line that is screening by the other layers, in the continuum model, eV": -0.31}], "the_same_atoms_in_the_clean_stack": [{"atom": "Ta102", "place": "2.3 Å into the electrode from the electrode's outer plane at interface 1", "bonds_angstrom": {"N99": 2.071, "N82": 2.085, "N70": 2.144, "N122": 2.147, "N91": 2.235, "N92": 2.316}, "bader_charge": 2.21, "Ta 4f shift, eV": {"r²SCAN": 0.46, "LAK": 0.52, "PBEsol": 0.35}, "parts_of_PBEsol's_shift_eV": {"initial_state": 0.28, "final_state": 0.07}, "Ta 4f binding energy from the Fermi level, less that of gaseous TaF₅ from the vacuum, eV": {"r²SCAN": -11.39, "LAK": -11.26, "PBEsol": -11.04}}, {"atom": "N82", "place": "1.9 Å into the electrode from the electrode's outer plane at interface 1", "bonds_angstrom": {"Ta102": 2.085, "Ta94": 2.158, "Ta86": 2.22, "Ta93": 2.252, "Ta116": 2.305, "Ta64": 2.373}, "bader_charge": -1.78, "N 1s shift, eV": {"r²SCAN": 0.07, "LAK": 0.08, "PBEsol": 0.06}, "parts_of_PBEsol's_shift_eV": {"initial_state": 0.05, "final_state": 0.01}, "N 1s binding energy from the Fermi level, eV": {"r²SCAN": 398.09, "LAK": 398.05, "PBEsol": 398.36}}], "with_the_defect": [{"place": "3.2 Å into the electrode from the electrode's outer plane at interface 1", "new_bonds_angstrom": {"Ta64–O314": 2.02, "Ta77–O314": 2.03, "Ta93–O314": 1.99, "Ta102–O314": 2.07, "N122–Hf189": 2.56, "Hf223–O302": 2.19, "Hf292–O307": 2.49}, "broken_bonds_angstrom": {"N59–Ta93": 2.92, "Ta64–N82": 3.2, "N70–Ta102": 3.15, "Ta77–N99": 3.2, "N121–Ta129": 2.94}, "atoms_with_a_hole": [{"atom": "O314", "which": "added", "place": "3.2 Å into the electrode from the electrode's outer plane at interface 1", "bonds_angstrom": {"Ta93": 1.993, "Ta64": 2.023, "Ta77": 2.03, "Ta102": 2.072}, "bader_charge": -1.27, "O 1s shift, eV": {"r²SCAN": 0.42, "LAK": 0.27, "PBEsol": 0.59}, "parts_of_PBEsol's_shift_eV": {"initial_state": 1.06, "final_state": -0.47}, "O 1s binding energy from the Fermi level, eV": {"r²SCAN": 531.46, "LAK": 531.34, "PBEsol": 531.72}}, {"atom": "Ta102", "which": "bonded to the added O", "place": "1.7 Å into the electrode from the electrode's outer plane at interface 1", "bonds_angstrom": {"O314": 2.072, "N122": 2.164, "N82": 2.168, "N92": 2.182, "N99": 2.202, "N91": 2.327, "Ta126": 2.844}, "bader_charge": 1.9, "Ta 4f shift, eV": {"r²SCAN": -0.26, "LAK": -0.27, "PBEsol": -0.26}, "parts_of_PBEsol's_shift_eV": {"initial_state": -0.31, "final_state": 0.05}, "Ta 4f binding energy from the Fermi level, less that of gaseous TaF₅ from the vacuum, eV": {"r²SCAN": -12.12, "LAK": -12.05, "PBEsol": -11.65}, "change_eV": {"r²SCAN": -0.72, "LAK": -0.79, "PBEsol": -0.61}, "parts_of_PBEsol's_change_eV": {"initial_state": -0.59, "final_state": -0.02}}, {"atom": "N82", "which": "2.3 Å from the defect's centre", "place": "1.4 Å into the electrode from the electrode's outer plane at interface 1", "bonds_angstrom": {"Ta116": 2.02, "Ta102": 2.168, "Ta86": 2.173, "Ta94": 2.229, "Ta93": 2.316}, "bader_charge": -1.66, "N 1s shift, eV": {"r²SCAN": -1.08, "LAK": -1.13, "PBEsol": -0.99}, "parts_of_PBEsol's_shift_eV": {"initial_state": -1.06, "final_state": 0.07}, "N 1s binding energy from the Fermi level, eV": {"r²SCAN": 396.94, "LAK": 396.84, "PBEsol": 397.31}, "change_eV": {"r²SCAN": -1.16, "LAK": -1.22, "PBEsol": -1.05}, "parts_of_PBEsol's_change_eV": {"initial_state": -1.11, "final_state": 0.06}}], "near_atoms_angstrom": {"O314": [0.0, 0.0, 0.0], "Ta93": [-0.88, -1.38, 1.13], "Ta64": [-1.3, 0.66, -1.4], "Ta77": [1.23, -0.93, -1.32], "Ta102": [0.87, 1.12, 1.51], "N70": [0.81, 1.34, -1.63], "N82": [-1.26, 0.8, 1.8], "N59": [-0.84, -1.4, -1.78], "N99": [1.17, -1.03, 1.88], "N92": [0.31, 3.1, 0.78], "Ta101": [3.08, -0.55, 0.96], "Ta94": [-3.22, 0.29, 0.89], "Ta104": [1.55, -2.9, 0.92], "Ta86": [-1.78, 2.77, 1.04], "Ta71": [-2.84, -1.76, -1.1], "N54": [-1.72, 2.86, -1.2], "Ta78": [-0.49, -3.37, -1.07]}, "PBEsol's initial-state changes of the near atoms' lines, with no hole, eV": {"Ta93 4f": 0.24, "Ta64 4f": 0.27, "Ta77 4f": 0.06, "Ta102 4f": -0.59, "N70 1s": -1.09, "N82 1s": -1.11, "N59 1s": -0.63, "N99 1s": -1.01, "N92 1s": 0.23, "Ta101 4f": -0.08, "Ta94 4f": 0.07, "Ta104 4f": -0.05, "Ta86 4f": -0.2, "Ta71 4f": -0.25, "N54 1s": -0.12, "Ta78 4f": -0.02}}], "agreement_of_the_functionals_on_the_changes": {"margin": 0.1, "all methods": {"on_each_atom's_sign": {"agree": 2, "disagree": 0}, "on_each_pair's_order": {"agree": 1, "disagree": 0}}, "LAK against r²SCAN": {"on_each_atom's_sign": {"agree": 2, "disagree": 0}, "on_each_pair's_order": {"agree": 1, "disagree": 0}, "mean_difference": -0.065, "mean_absolute_difference_as_percent_of_the_mean_size": 6.9, "mean_absolute_difference_in_changes_between_atoms_as_percent_of_their_mean_size": 2.3}, "PBEsol against r²SCAN": {"on_each_atom's_sign": {"agree": 2, "disagree": 0}, "on_each_pair's_order": {"agree": 1, "disagree": 0}, "mean_difference": 0.11, "mean_absolute_difference_as_percent_of_the_mean_size": 11.7, "mean_absolute_difference_in_changes_between_atoms_as_percent_of_their_mean_size": 0.0}}, "median minutes for one hole on 32 CPUs, with each functional starting from the last one's orbitals": {"PBEsol": 11.3, "r²SCAN": 7.3, "LAK": 10.2}, "run_times": ["single points of the ground state in VASP, in PBEsol, then r²SCAN, then LAK, 2 runs (313 to 314 atoms): 1,783 to 2,441 s each on 32 vCPUs (AMD EPYC).", "single points with a core hole in VASP, in PBEsol, then r²SCAN, then LAK, 10 runs (313 to 314 atoms): 1,181 to 3,468 s each on 32 vCPUs (AMD EPYC, Intel Xeon)."]}